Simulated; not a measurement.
{"formula": "Y2Si2O7", "space_group": "P2_1/m", "property": "large polarons", "method": {"name": "r²SCAN, by Fröhlich's model and Feynman's solution of it, from the band masses, the Born charges and the vibrations at Γ", "program": "dft", "known_error": "In our tests on six simple semiconductors and halides, the electrons' coupling lay within 20% of the value that follows from measurements in five (listed by Devreese, arXiv:cond-mat/0004497) and was half of it in CuCl (whose measured phonon we took from memory), and holes, edges of d or f bands and compounds of Pb, Bi or Po weren't tested."}, "notes": ["Masses are in electron masses, at the polar phonons' energy from each band edge, and α is the Fröhlich coupling. The model leaves out short-range forces, which can trap a carrier whatever its α.", "Here k is in the reciprocal vectors of the cell that is given.", "The remaining notes are on the crystal's structure and ground state.", "The gap in r²SCAN is typically 20 to 30% too narrow, by our tests."], "caution": "The crystal's structure or ground state is in some doubt; see the notes after the results.", "structure": {"cell": {"a": 5.061, "b": 8.052, "c": 7.369, "beta": 106.94}, "sites": [["Y", "2a", 0, 0, 0], ["Y", "2d", 0.5, 0, 0.5], ["Si", "2e", 0.0246, 0.25, 0.6057], ["Si", "2e", 0.6011, 0.25, 0.1829], ["O", "2e", 0.3154, 0.25, 0.5568], ["O", "2e", 0.758, 0.25, 0.414], ["O", "2e", 0.819, 0.25, 0.0611], ["O", "4f", 0.0361, 0.58, 0.2982], ["O", "4f", 0.4223, 0.0822, 0.1703]], "relaxed_in": "r²SCAN", "starting_structure": "a calculated one from the Materials Project"}, "values": {"electron_frohlich_coupling": 3.18, "electron_polaron_binding_meV": 196, "electron_polaron_mass_m_e": 1.3, "hole_frohlich_coupling": 6.33, "hole_polaron_binding_meV": null, "hole_polaron_mass_m_e": null, "mean_longitudinal_polar_phonon_meV": 59}, "ground_state": {"method": "r²SCAN", "program": "dft", "energy_above_hull_meV_per_atom": 33, "magnetic_order": "none"}, "notes_on_the_results": {"notes": ["ε∞ is 3.08 and ε₀ is 12.3, and 1/ε∞ − 1/ε₀, as a mean over directions, is 0.243. The longitudinal polar modes that screen most lie between 26 and 135 meV. One mean stands for them only roughly.", "Electrons, at Γ: the conductivity mass is 0.66, and α uses ⟨√m⟩² = 0.67. Summed over the polar modes, α is 3.18, and with a mean phonon of 59 meV the length √(ħ/2mω) is 9.8 Å. The polaron is bound by 196 meV, and its mass is 1.3.", "Holes, at Γ: the conductivity mass is 2.6, and α uses ⟨√m⟩² = 2.6. Summed over the polar modes, α is 6.33, and with a mean phonon of 59 meV the length √(ħ/2mω) is 4.9 Å. The polaron is bound by 422 meV, and its mass is 27. The polaron's binding and mass count as no value, since so strongly coupled a carrier may well trap itself and hop, which a large polaron's model doesn't describe. Another valley at the zone-boundary point k = (0.5, 0, −0.5), 0.07 eV further from the gap, is left out.", "The remaining notes are on the crystal's structure and ground state.", "The crystal lies 33 meV per atom above another structure of this formula, a measured one (COD 2013549) in space group C2/m."]}, "run_times": {"this_property": ["r²SCAN DFPT Γ-point phonons, permittivity and Born charges with their ground state (22 atoms, 36 k-points, further k-points of its own for the field's response): 39 s on 16 vCPUs (AMD EPYC).", "r²SCAN single point with band energies (22 atoms, 36 k-points, bands at 105 k-points): 10 s on 16 vCPUs (AMD EPYC).", "r²SCAN single point with band energies, 3 runs (22 atoms, 36 k-points, bands at 14 k-points): 12 to 15 s each on 4 vCPUs (AMD EPYC), summing to 41 s.", "Together these used 16 vCPU-minutes."]}}